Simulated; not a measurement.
{"formula": "Sm3RuO7", "space_group": "Amm2", "property": "altermagnetism and spin splitting", "method": {"name": "r²SCAN", "program": "our DFT code", "known_error": "Its classing of a given order agreed with a second analysis for all 137 antiferromagnets in our tests, so it is as sure as the calculated order and structure."}, "notes": ["These values belong to the calculated collinear order, which may well not be the real one, and another order would have others.", "The class leaves out the moments of the 4f electrons that are held in the core, and so holds only while those have no order of their own.", "The remaining notes are on the crystal's structure and ground state.", "Sm is calculated as trivalent, with its 4f electrons held in the core, so their moment and levels are left out. Its PAW file is pslibrary's, regenerated with an added f projector that was set by agreement with VASP.", "Sm's empty 4f level may really lie below the conduction band, and narrow the gap.", "r²SCAN can choose the wrong magnetic order, or give one to a crystal that really has none."], "caution": "The crystal's structure or ground state is in some doubt; see the notes after the results.", "structure": {"cell": {"a": 7.431, "b": 10.722, "c": 7.449}, "sites": [["Sm", "4c", 0.2475, 0, 0], ["Sm", "4d", 0, 0.2196, 0.3357], ["Sm", "4e", 0.5, 0.2268, 0.7306], ["Ru", "4c", 0.2515, 0, 0.537], ["O", "2a", 0, 0, 0.4583], ["O", "2b", 0.5, 0, 0.6264], ["O", "4d", 0, 0.1336, 0.0583], ["O", "4e", 0.5, 0.1312, 0.0069], ["O", "8f", 0.2117, 0.126, 0.7279], ["O", "8f", 0.2927, 0.1287, 0.3638]], "relaxed_in": "r²SCAN", "starting_structure": "a measured one from the Crystallography Open Database"}, "values": {"is_altermagnet_without_4f_moments": false, "largest_spin_moment_within_a_sphere_without_4f_moments_μB": 1.52, "best_other_order_less_best_altermagnet_meV_per_magnetic_atom": -2.4}, "ground_state": {"method": "r²SCAN", "program": "our DFT code", "energy_above_hull_meV_per_atom": 0, "magnetic_order_without_4f_moments": "antiferromagnetic"}, "notes_on_the_results": {"notes": ["In the calculated order, spins are parallel out to 3.69 Å, and opposed in all of the Ru–Ru pairs at 3.74 Å. The real crystal's pattern can be another.", "It isn't an altermagnet, since a translation takes one spin's atoms to the other's, which makes the two spins' bands the same at every k-point. Of the orders that were searched, the best altermagnet lies 2.4 meV per Ru higher. That compares the best order of each sort on the structure and k-points of the search's rougher runs, and so leaves out what each gains by relaxing.", "The remaining notes are on the crystal's structure and ground state.", "The crystal's relaxation began in space group Cmcm with 22 atoms in the primitive cell, and didn't keep that symmetry.", "The pattern of the opposed spins is in doubt, since the order that was lowest in rougher runs seems to lack a change of structure by which the ground state gained. In rougher runs, whose k-points may differ, another magnetic order has nearly the lowest one's energy, and a gap in r²SCAN that is about 0.3 eV narrower.", "Without a U, the gap in r²SCAN of a compound with moments on an open d shell can be several times too narrow.", "The ground state leaves out spin–orbit coupling, which is strong on Ru, and can change or remove the moments, and with them the order and any gap."]}}